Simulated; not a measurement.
{"series": "Capture at the levels of In_Ga–Zn_Ga in β-Ga₂O₃", "what_changes": "the charge", "about": "These values are gathered from the members' own records, and the series may have further members that aren't given here. A pair of members is compared in the methods that have both. The methods disagree on it if two put it in opposite orders, each by more than any stated margin, and it's otherwise too close to tell if one is within that margin. Signs are counted likewise. A percentage is null where the mean size is within the margin. Agreement between methods doesn't show that they're right.", "quantities": [{"quantity": "the level above the valence band, in eV", "methods_and_checks": ["DFT, in supercells of 120 to 224 sites, with the screened hybrid HSE06, r²SCAN with 1/ε∞ of exact exchange (DD-r²SCAN), the middle-range hybrid HISS and plain r²SCAN. Each has its own band edges and its own curves, along the line between the two charges' minima. A small v is a vacancy. HSE06's levels passed their lab check, missing 55 measured ones, mostly in Si, Ge and GaN, by 0.13 eV on average (10% of the gap), while HISS's and r²SCAN's failed it. HSE06's differences within a host missed by 0.14 eV, nearly their own mean size, its only three in oxides were about 0.4 eV too shallow, and no gate oxide or silicon nitride was checked."], "members": [{"member": "(+1/0)", "note": "It lies on site 1 of Ga's 2 kinds (4 O at a mean 1.84 Å in the crystal) and site 2 of Ga's 2 kinds (6 O at a mean 2.00 Å in the crystal). Its own record has further notes. It's outside the gap in r²SCAN.", "HSE06": 0.69, "DD-r²SCAN": 1.41, "HISS": 1.2, "r²SCAN": -0.03}, {"member": "(0/-1)", "note": "It lies on site 1 of Ga's 2 kinds (4 O at a mean 1.84 Å in the crystal) and site 2 of Ga's 2 kinds (6 O at a mean 2.00 Å in the crystal). Its own record has further notes.", "HSE06": 0.97, "DD-r²SCAN": 1.78, "HISS": 1.61, "r²SCAN": 0.38}], "agreement": {"margin": 0.03, "all methods": {"on_each_member's_sign": {"disagree": 0}, "on_each_pair's_order": {"disagree": 0}}, "DD-r²SCAN against HSE06": {"on_each_member's_sign": {"agree": 2, "disagree": 0}, "on_each_pair's_order": {"disagree": 0}, "mean_difference": 0.765, "mean_absolute_difference_as_percent_of_the_mean_size": 92.2, "mean_absolute_difference_in_changes_between_members_as_percent_of_their_mean_size": 32.1}, "HISS against HSE06": {"on_each_member's_sign": {"agree": 2, "disagree": 0}, "on_each_pair's_order": {"disagree": 0}, "mean_difference": 0.575, "mean_absolute_difference_as_percent_of_the_mean_size": 69.3, "mean_absolute_difference_in_changes_between_members_as_percent_of_their_mean_size": 46.4}, "r²SCAN against HSE06": {"on_each_member's_sign": {"disagree": 0}, "on_each_pair's_order": {"disagree": 0}, "mean_difference": -0.655, "mean_absolute_difference_as_percent_of_the_mean_size": 78.9, "mean_absolute_difference_in_changes_between_members_as_percent_of_their_mean_size": 46.4}}}, {"quantity": "the mean of the two charges' relaxation energies, in eV", "methods_and_checks": ["DFT, in supercells of 120 to 224 sites, with the screened hybrid HSE06, r²SCAN with 1/ε∞ of exact exchange (DD-r²SCAN), the middle-range hybrid HISS and plain r²SCAN. Each has its own band edges and its own curves, along the line between the two charges' minima. A small v is a vacancy. These missed their lab check: 20 in HSE06, mostly in GaN, were too large by 0.17 eV on average (53% of their mean), as an offset and not a factor, though changes within a host were good to 28%."], "members": [{"member": "(+1/0)", "note": "It lies on site 1 of Ga's 2 kinds (4 O at a mean 1.84 Å in the crystal) and site 2 of Ga's 2 kinds (6 O at a mean 2.00 Å in the crystal). Its own record has further notes. r²SCAN's rests on an extended curve.", "HSE06": 1.11, "HISS": 1.31}, {"member": "(0/-1)", "note": "It lies on site 1 of Ga's 2 kinds (4 O at a mean 1.84 Å in the crystal) and site 2 of Ga's 2 kinds (6 O at a mean 2.00 Å in the crystal). Its own record has further notes. r²SCAN's rests on an extended curve.", "HSE06": 1.07, "DD-r²SCAN": 1.33, "HISS": 1.42, "r²SCAN": 0.5}]}, {"quantity": "the classical barrier to capturing an electron, in eV, where the level is in the gap and the curves give one under 2.5", "methods_and_checks": ["DFT, in supercells of 120 to 224 sites, with the screened hybrid HSE06, r²SCAN with 1/ε∞ of exact exchange (DD-r²SCAN), the middle-range hybrid HISS and plain r²SCAN. Each has its own band edges and its own curves, along the line between the two charges' minima. A small v is a vacancy. These missed their lab check: half of 16 in HSE06 were 0.12 to 2.3 eV where the measured activation energy is under 0.09, so a high one doesn't show that the real capture is slow."], "members": [{"member": "(+1/0)", "note": "It lies on site 1 of Ga's 2 kinds (4 O at a mean 1.84 Å in the crystal) and site 2 of Ga's 2 kinds (6 O at a mean 2.00 Å in the crystal). Its own record has further notes. HSE06's, DD-r²SCAN's and HISS's rest on an extended curve."}, {"member": "(0/-1)", "note": "It lies on site 1 of Ga's 2 kinds (4 O at a mean 1.84 Å in the crystal) and site 2 of Ga's 2 kinds (6 O at a mean 2.00 Å in the crystal). Its own record has further notes."}]}, {"quantity": "the classical barrier to capturing a hole, in eV, where the level is in the gap and the curves give one under 2.5", "methods_and_checks": ["DFT, in supercells of 120 to 224 sites, with the screened hybrid HSE06, r²SCAN with 1/ε∞ of exact exchange (DD-r²SCAN), the middle-range hybrid HISS and plain r²SCAN. Each has its own band edges and its own curves, along the line between the two charges' minima. A small v is a vacancy. These missed their lab check: half of 16 in HSE06 were 0.12 to 2.3 eV where the measured activation energy is under 0.09, so a high one doesn't show that the real capture is slow."], "members": [{"member": "(+1/0)", "note": "It lies on site 1 of Ga's 2 kinds (4 O at a mean 1.84 Å in the crystal) and site 2 of Ga's 2 kinds (6 O at a mean 2.00 Å in the crystal). Its own record has further notes. DD-r²SCAN's rests on an extended curve.", "HSE06": 0.02, "DD-r²SCAN": 0.02, "HISS": 0.0}, {"member": "(0/-1)", "note": "It lies on site 1 of Ga's 2 kinds (4 O at a mean 1.84 Å in the crystal) and site 2 of Ga's 2 kinds (6 O at a mean 2.00 Å in the crystal). Its own record has further notes. HSE06's, DD-r²SCAN's, HISS's and r²SCAN's rest on an extended curve.", "HSE06": 0.0, "DD-r²SCAN": 0.07, "HISS": 0.02, "r²SCAN": 0.0}], "agreement": {"margin": 0.03, "all methods": {"on_each_member's_sign": {"agree": 0, "disagree": 0, "too_close_to_tell": 2}, "on_each_pair's_order": {"agree": 0, "disagree": 0}}, "DD-r²SCAN against HSE06": {"on_each_member's_sign": {"agree": 0, "disagree": 0, "too_close_to_tell": 2}, "on_each_pair's_order": {"agree": 0, "disagree": 0}, "mean_difference": 0.035, "mean_absolute_difference_as_percent_of_the_mean_size": null, "mean_absolute_difference_in_changes_between_members_as_percent_of_their_mean_size": null}, "HISS against HSE06": {"on_each_member's_sign": {"agree": 0, "disagree": 0, "too_close_to_tell": 2}, "on_each_pair's_order": {"agree": 0, "disagree": 0}, "mean_difference": 0.0, "mean_absolute_difference_as_percent_of_the_mean_size": null, "mean_absolute_difference_in_changes_between_members_as_percent_of_their_mean_size": null}}}]}